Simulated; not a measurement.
{"formula": "BaSe", "space_group": "Fm-3m", "property": "the gap in a hybrid made for molecules, with unscreened exchange at long range", "method": {"name": "a long-range corrected hybrid, starting from the crystal as relaxed in r²SCAN+rVV10", "program": "dft", "settings": {"hybrid": "LC-wPBE"}, "run_in": "LC-ωPBE", "as_run": ["The DFT code calculated the crystal as relaxed in r²SCAN+rVV10, with no atom moved, in LC-ωPBE, which has no exact exchange at short range and 100% at long range, on PBE."], "in_general": "CAM-B3LYP (Yanai et al., 2004) and LC-ωPBE (Vydrov and Scuseria, 2006) lack a crystal's screening. Spin–orbit coupling and zero-point motion are left out. Allowing for those, in our tests CAM-B3LYP's gaps were 1 to 3 eV too wide in semiconductors and main-group oxides, and LC-ωPBE's 4 to 5, reaching 5 and 7 with partly filled d shells. CAM-B3LYP was within about 1 eV in alkali halides and alkaline-earth fluorides. The DFT code gives the levels and the moments. Our own scripts find the band edges, taking levels between the k-mesh's points from a like hybrid of shorter range."}, "notes": ["The DFT code calculated the crystal as relaxed in r²SCAN+rVV10, with no atom moved, in LC-ωPBE, which has no exact exchange at short range and 100% at long range, on PBE."], "structure": {"cell": {"a": 6.608}, "sites": [["Ba", "4a", 0, 0, 0], ["Se", "4b", 0.5, 0.5, 0.5]], "relaxed_in": "r²SCAN+rVV10", "starting_structure": "a measured one from the Crystallography Open Database"}, "values": {"band_gap_by_LC-ωPBE_in_eV": 7.41}, "notes_on_the_results": {"notes": ["Band gap (LC-ωPBE): 7.41 eV, indirect, from Γ to X. The least direct gap is 7.75 eV, at X. r²SCAN+rVV10's own gap is 2.31 eV, and its least direct gap is 2.51 eV."]}, "run_times": {"this_calculation": ["LC-ωPBE single point (2 atoms, 5×5×5 k-mesh): 5 s on 16 vCPUs (Intel Xeon).", "The DFT code, double-range-separated hybrid single point with band energies (2 atoms, 5×5×5 k-mesh, bands at 2 k-points): 11 s on 16 vCPUs (Intel Xeon).", "Together these used 4.3 vCPU-minutes."]}}